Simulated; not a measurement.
{"formula": "SrAg2IrBr8", "space_group": "P2/m", "property": "one free layer's structure and bands, and the energy to peel it off the crystal", "method": {"name": "r²SCAN+rVV10", "program": "dft", "known_error": "Layers with moments or a Hubbard U are all but untested against measurement, and in our tests of r²SCAN+rVV10 on others its exfoliation energies lay within the wide scatter of measurements for three crystals and 35% under the one measurement for a fourth, and of gapless layers only graphene has been compared, whose work function it put 0.3 eV too low."}, "notes": ["The layer's values leave out spin–orbit coupling.", "Without a Hubbard U, r²SCAN can turn an insulating oxide or halide with moments into a metal, so the real layer may have a gap.", "The shortest contact between the crystal's layers is Br–Br.", "The layer was relaxed with about 14 Å of vacuum between its images, keeping its symmetry, and wasn't tested for distortions or unstable vibrations. Its cell is converged to about 0.3% by its stress, with any steps made between relaxations in fixed cells.", "The space group and the ground state are the bulk crystal's, as are the sizes of the errors in the later notes, though their warnings about the method hold for the layer too."], "caution": "Some of these results are doubtful; see the notes after them.", "structure": {"free_layer": {"layer_group_in_its_standard_setting": "p2/m11", "cell": {"a": 6.861, "b": 8.147, "gamma": 90.0}, "columns": ["element", "x", "y", "height_Å", "moment_within_its_sphere_μB"], "atoms": [["Ag", 0.0, 0.259, 0.0, 0.09], ["Ag", 0.0, 0.741, 0.0, 0.09], ["Sr", 0.5, 0.5, 0.0, 0.0], ["Ir", 0.5, 0.0, 0.0, 0.14], ["Br", 0.8685, 0.5, -1.659, 0.07], ["Br", 0.358, 0.2074, -1.583, 0.0], ["Br", 0.358, 0.7926, -1.583, 0.0], ["Br", 0.8054, 0.0, -1.29, 0.08], ["Br", 0.1946, 0.0, 1.29, 0.08], ["Br", 0.642, 0.2074, 1.583, 0.0], ["Br", 0.642, 0.7926, 1.583, 0.0], ["Br", 0.1315, 0.5, 1.659, 0.07]], "relaxed_in": "r²SCAN+rVV10"}, "bulk_crystal": {"cell": {"a": 6.36, "b": 8.276, "c": 6.856, "beta": 111.42}, "sites": [["Ag", "2i", 0, 0.245, 0], ["Sr", "1c", 0, 0, 0.5], ["Ir", "1f", 0, 0.5, 0.5], ["Br", "2m", 0.2761, 0, 0.221], ["Br", "2n", 0.2207, 0.5, 0.2715], ["Br", "4o", 0.2614, 0.2936, 0.7313]], "relaxed_in": "r²SCAN+rVV10", "starting_structure": "a calculated one from the Alexandria database"}}, "values": {"exfoliation_energy_meV_per_Å2": 15.0, "exfoliation_energy_meV_per_atom": 71, "layer_band_gap_eV": 0.0, "layer_states_at_fermi_level_per_eV_per_atom": 0.51, "layer_work_function_eV": 6.45, "layer_magnetic_order": "ferromagnetic", "layer_net_moment_μB_per_formula_unit": 0.74, "layer_thickness_between_outermost_nuclei_Å": 3.32, "layer_strain_when_freed_percent": {"least": -1.6, "greatest": 0.1}, "layer_spacing_in_the_crystal_Å": 5.92, "shortest_contact_between_layers_Å": 3.72}, "ground_state": {"method": "r²SCAN+rVV10", "program": "dft", "energy_above_hull_meV_per_atom": 31, "magnetic_order": "none"}, "notes_on_the_results": {"notes": ["Unlike the crystal, the free layer has moments, from a start with parallel spins, which alone was tried.", "The remaining notes are on the crystal's structure and ground state.", "The ground state's Fermi level lies about 0.2 eV below a gap of about 1.8 eV, with 1 hole between them for every 12 atoms.", "In our runs, under 1% of the halogen-rich crystals that began from a measured structure were metals without moments. So the real crystal may distort, split its valences or take moments, and have a gap, though HSE06 seldom opened one in such a metal's own structure."]}, "run_times": {"this_property": ["r²SCAN+rVV10 single point, 13 runs (12 atoms): from 18 s (56 k-points, cell with vacuum) to 90 s (616 k-points) on 16 vCPUs (Intel Xeon), summing to 12 min.", "r²SCAN+rVV10 relaxation in a fixed cell, 4 runs (12 atoms, 56 k-points, spin-polarised, cell with vacuum): from 26 s to 92 s (both of those: 4 steps) on 16 vCPUs, summing to 4.2 min.", "r²SCAN+rVV10 single point with band energies, 2 runs (12 atoms, 56 k-points, spin-polarised, cell with vacuum): 1.8 min (bands at 92 k-points) and 2.2 min (bands at 40 k-points) on 16 vCPUs (Intel Xeon).", "Together these used 5.4 vCPU-hours."]}}